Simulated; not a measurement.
{"formula": "NaIn(TeO3)2", "space_group": "Pbca", "property": "the gap and the moments in a hybrid functional", "method": {"name": "a hybrid functional, starting from the crystal as relaxed in r²SCAN", "program": "dft", "settings": {"hybrid": "B3LYP"}, "run_in": "B3LYP", "as_run": ["The DFT code calculated the crystal as relaxed in r²SCAN, with no atom moved, in B3LYP, which has 20% exact exchange at every range, with parameters fitted to molecules."], "in_general": "Bands and any moments are made self-consistent in the hybrid from the ground state's magnetic order, with atoms held and without spin–orbit coupling. The less a crystal screens, the more exact exchange it needs. In our tests against 125 nonmagnetic solids' measured gaps, HSE06 was mostly nearer where PBE0 gave under 5 eV, which averaged 0.5 too wide. PBE0 was nearer above. Beyond 6.5 eV both fell short. The DFT code gives the levels and the moments, and our own scripts find the band edges among them."}, "notes": ["The DFT code calculated the crystal as relaxed in r²SCAN, with no atom moved, in B3LYP, which has 20% exact exchange at every range, with parameters fitted to molecules."], "values": {"band_gap_by_B3LYP_in_eV": 4.77}, "structure": {"cell": {"a": 8.314, "b": 13.644, "c": 10.667}, "sites": [["Na", "8c", 0.1072, 0.1423, 0.2675], ["In", "8c", 0.2055, 0.0136, 0.0031], ["Te", "8c", 0.0305, 0.0813, 0.7183], ["Te", "8c", 0.1529, 0.745, 0.0176], ["O", "8c", 0.001, 0.5134, 0.6269], ["O", "8c", 0.0989, 0.7329, 0.6837], ["O", "8c", 0.1047, 0.5325, 0.1338], ["O", "8c", 0.1594, 0.1683, 0.0463], ["O", "8c", 0.1839, 0.5555, 0.8304], ["O", "8c", 0.236, 0.1385, 0.4757]], "relaxed_in": "r²SCAN", "starting_structure": "a measured one from the Crystallography Open Database"}, "notes_on_the_results": {"notes": ["Band gap (B3LYP): 4.77 eV, direct, at Γ. r²SCAN's own gap is 3.55 eV, and direct."]}, "run_times": {"this_calculation": ["B3LYP single point with band energies (80 atoms, 4 k-points, bands at 6 k-points): 2.1 min on 32 vCPUs (AMD EPYC)."]}}